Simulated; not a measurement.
{"formula": "ZrO2", "space_group": "Pca2_1", "property": "point defect", "of": {"defect": "Gd on Zr's site"}, "method": {"name": "r²SCAN supercell at one k-point, searched from several starting structures in PBEsol, relaxed in VASP, given its energies by single points in our DFT code, corrected for its size, and set against HSE06's band edges, with VASP's changes of energy in a larger supercell of 192 atoms, with the 4f electrons of Gd held in the core, as many as Gd³⁺ has, but only in VASP", "program": "VASP 6.6.1 for the supercells' structures, with our DFT code for their energies, our DFT code for the band edges and the permittivity, and pydefect 0.10.1 for the correction", "known_error": "This sort of defect wasn't checked systematically, but donors' levels deeper than 0.1 eV were 0.4 eV from measured ones on average, and anion vacancies' 0.6 eV; any level at which the 4f shell of Gd gains or loses an electron is missing, and so is any charge that needs one, and localised holes were up to 0.8 eV too deep; formation energies were 0.5 eV off for Schottky and Frenkel pairs, nearly all in halides, and a like calculation of neutral oxygen vacancies was 0.8 eV off; those tests had no larger supercell. All those tests but the oxygen vacancies' had VASP's energies for the supercells, and not our DFT code's. The cells weren't relaxed again in our DFT code, which would usually change the energies only slightly. A capture's relaxation and emission peak are more sensitive to that."}, "notes": ["Charges from +1 to −1 were calculated, in a supercell of 96 atoms whose images lie 10.6 Å apart. There, at one mean-value k-point, away from Γ, VASP relaxed 25 defect structures with PBEsol, and then, with r²SCAN, the best at each charge that the defect held. A relaxation stops, often at its first step in the second functional, once it is predicted to gain under 4 meV more in the first or 8 meV in the second, and that gain is counted. One that runs out of steps may have up to 50 meV left. The size correction (after Kumagai and Oba) uses a static permittivity of 22 to 28 by axis.", "The remaining notes are on the crystal's structure and ground state.", "The gap in r²SCAN is typically 20 to 30% too narrow, by our tests."], "caution": "Some of these results are doubtful; see the notes after them.", "values": {"host_band_gap_eV": 5.5, "stable_charges": [1, 0, -1], "transition_levels": [{"charges": "+1/0", "above_valence_band_eV": null, "below_conduction_band_eV": null}, {"charges": "0/-1", "above_valence_band_eV": 0.72, "below_conduction_band_eV": 4.77, "kind": "hole localised at the defect"}], "formation_energy_with_fermi_level_at_valence_band_top_eV": {"+1": 1.33, "0": 1.97, "-1": 2.7}, "formation_energy_with_fermi_level_in_mid_gap_eV": -0.05, "growth_for_these_energies": {"favours_the_defect": "most", "chemical_potentials_from_elements_at_0_K_eV": {"Gd": -7.87, "Zr": -8.98}, "in_equilibrium_with": ["O₂ gas at 1000 K and 1 bar", "solid Gd₄Zr₃O₁₂ (structure by analogy)"]}, "unpaired_electrons_outside_4f_shells": {"+1": 0, "0": 1, "-1": 0}}, "structure": {"cell": {"a": 5.287, "b": 5.073, "c": 5.098}, "sites": [["Zr", "4a", 0.0306, 0.2336, 0], ["O", "4a", 0.1342, 0.4323, 0.3582], ["O", "4a", 0.2294, 0.9637, 0.7512]], "relaxed_in": "r²SCAN", "starting_structure": "a calculated one from the Materials Project"}, "ground_state": {"method": "r²SCAN", "program": "our DFT code", "energy_above_hull_meV_per_atom": 17, "magnetic_order": "none"}, "notes_on_the_results": {"notes": ["Aligned by the mean electrostatic potential, HSE06's valence-band top lies 0.73 eV below r²SCAN's, and its conduction-band bottom 0.38 eV above r²SCAN's, whose gap is 4.39 eV with the supercell's settings. Unless it is said below, a deep level stays put while those edges move, so its depth changes by that edge's shift.", "The formation energies and levels are from single points in our DFT code with r²SCAN, at the same k-point, on the structures that VASP relaxed: the perfect cell's and the defect's at charges of +1 and −1. The elements' energies are our DFT code's too, as the chemical potentials are. The structures, the spins, the orbitals that decide which states count, the trapped hole's binding, the changes in the larger supercell and the relaxation that follows a capture are VASP's. So are r²SCAN's own gap and band edges above, and the energy by which the perfect crystal traps a carrier, which therefore compares only roughly with the energies here. In our DFT code, Gd's seven 4f electrons are in the valence, with their spins parallel to any others.", "With r²SCAN, VASP also relaxed the states that are stable or nearly so in a larger supercell, of 192 atoms whose images lie 14.4 Å apart, and corrected them likewise. That changed their energies by −0.02 eV at +1, −0.01 eV at 0 with the hole trapped and −0.02 eV at −1. The results include those changes, while the structures, the relaxation that follows a capture and any other state's energy are the first cell's. Counting from the valence-band top, the first cell alone gave (+1/0) unsettled at 0.62 eV; (0/−1) at 0.74 eV.", "The level (+1/0) isn't settled, since if the localised hole comes out too deep, it comes out too near the valence band. The crossing (+1/−1) doesn't depend on that, and lies 0.68 eV above the valence-band top. At the level (0/−1) the hole is localised on a pair of O that were 2.70 Å apart. Its energy is taken from the orbital that it empties, in the distorted cell with that orbital filled, since r²SCAN would spread it out, and moves with the valence-band top from r²SCAN to HSE06.", "At a charge of −1, it has 7 O at 2.17 to 2.37 Å, where Zr had 7 O at 2.04 to 2.27 Å. At a charge of +1, it has 7 O at 2.13 to 2.37 Å, where Zr had 7 O at 2.04 to 2.27 Å, and lies 0.3 Å off the site, and one O atom has moved 0.9 Å off its site. At a charge of 0 the defect has the localised hole. It is shared by two O, which close from 2.70 to 2.41 Å and hold 49% and 29% of its orbital.", "No figures are given for its capture of an electron at a charge of 0, since the larger supercell changed the energies of the two charges, but the atoms' relaxation between them was calculated only in the smaller one.", "In VASP the 4f electrons of Gd are held in the core, so any band edge, level or trapping that they would bring is left out.", "By this method a hole also traps itself in the perfect crystal, by 0.52 eV, so no more than the rest of its depth binds it to the defect.", "These numbers aren't settled, and are only for information. Counted from the valence-band top, the runs put the level (+1/0) at 0.64 eV.", "O₂ is taken as no richer than at 1000 K and 1 bar, and all else is at 0 K. With the Fermi level less than 2.80 eV below the conduction-band bottom its energy is below zero, so it would form until it had pushed the Fermi level back.", "The charge 0 is stable by only 0.04 eV, which is within this method's error, so it may not be stable at all. This Gd has no valence electron left to give once the defect's charge is −1, so at +1 the further holes are on the host's atoms, some of which may have formed a new bond. Only the nearest neighbours are listed, so longer bonds may be left out. HSE06 often makes so wide a gap too narrow, by a few tenths of an eV or, in the widest, by over 2 eV, so levels may lie further from one edge or both than is given, and one just inside the true gap may be missed. The edges' error also passes into the formation energies of charged states, and of those with a shallow or localised carrier.", "The remaining notes are on the crystal's structure and ground state.", "The crystal lies 17 meV per atom above another structure of this formula, a measured one (COD 2300296) in space group P2_1/c."]}, "run_times": {"this_property": ["Our DFT code, r²SCAN single point, 4 runs: from 4 s (12 atoms, 72 k-points) to 3.0 min (96 atoms, 1 k-point, spin-polarised, charged cell) on 4 vCPUs, summing to 6.2 min.", "Our DFT code, HSE06 single point with band energies (12 atoms, 36 k-points, bands at 8 k-points): 55 s on 16 vCPUs (Intel Xeon).", "Our DFT code, r²SCAN single point with band energies (12 atoms, 128 k-points, bands at 4 k-points): 6 s on 4 vCPUs (AMD EPYC).", "Our DFT code, r²SCAN DFPT Γ-point phonons, permittivity and Born charges with their ground state (12 atoms, 72 k-points, further k-points of its own for the field's response): 13 s on 16 vCPUs (AMD EPYC).", "pydefect, finite-size charge corrections, 36 runs: 2 to 4 s each on 4 vCPUs, summing to 82 s.", "Its runs, timed or not, include those on the perfect crystal, and any on an element, but not those behind its hull of competing phases."]}}